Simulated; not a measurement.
{"formula": "Y2W4Ni3C3", "space_group": "C2/c", "property": "magnetic ground state among collinear orders", "method": {"name": "r²SCAN", "program": "dft", "known_error": "On metals of V to Ni other than oxides and halides in our tests, it told rightly whether a magnet has a net moment or is an antiferromagnet in 82 of 96, made strong magnets' net moments 14% too large on average, and gave moments to 13 of 22 that have no magnetic order. Its competing phases and elements may have used any of our builds. Put on one zero, their energies agreed within 0.13 meV per atom in nine of ten, but about one magnetic run in fifty ended in another state."}, "notes": ["The moments are spins alone, and a site's is that within a sphere whose radius is about 0.4 of its atom's shortest bond.", "A label such as Ni1 counts that element's sites, in the structure's order.", "The values with spin–orbit coupling rest on a further run, with no atom moved and the spins started along c. All the others leave it out.", "Moments that are too large can reverse the polarisation's sign, as they do in iron.", "In our tests r²SCAN made most magnetic metals' net moments too large, a few by over half. A weak moment can be several times too large, and even a large one may not be real."], "caution": "Some of these results are doubtful; see the notes after them.", "values": {"magnetic_order": "ferromagnetic", "kind_of_order_is_decided_in_this_method": false, "net_moment_μB_per_formula_unit": 1.32, "magnetisation_T": 0.094, "site_moments_μB": {"Ni1": 0.43, "Ni2": 0.43}, "spin_polarisation_at_fermi_level_percent": -3, "with_spin_orbit": {"sizes_of_spin_moments_μB": {"Ni": 0.42}, "net_spin_moment_μB_per_formula_unit": 1.3}, "without_it_on_the_same_k_points": {"sizes_of_spin_moments_μB": {"Ni": 0.43}, "net_spin_moment_μB_per_formula_unit": 1.35}, "list_of_orders": [{"order": "parallel spins", "energy_meV_per_magnetic_atom": 0}, {"order": "spins opposed in none of the Ni1–Ni2 pairs at 4.61 Å, all at 6.58 Å and all of the Ni2–Ni2 pairs at 6.73 Å", "energy_meV_per_magnetic_atom": 0.0}, {"order": "parallel spins (0.2 to 0.4 μB on only 2/3 of the Ni)", "energy_meV_per_magnetic_atom": 0.2}]}, "structure": {"cell": {"a": 9.312, "b": 5.362, "c": 13.488, "beta": 103.54}, "sites": [["Y", "8f", 0.0384, 0.0825, 0.8717], ["W", "8f", 0.1102, 0.4015, 0.0844], ["W", "8f", 0.2294, 0.4218, 0.4157], ["Ni", "4e", 0, 0.4183, 0.25], ["Ni", "8f", 0.2489, 0.1628, 0.2528], ["C", "4c", 0.25, 0.25, 0], ["C", "8f", 0.0862, 0.2585, 0.4999]], "relaxed_in": "r²SCAN", "starting_structure": "a calculated one from the Open Quantum Materials Database"}, "ground_state": {"method": "r²SCAN", "program": "dft", "energy_above_hull_meV_per_atom": 88}, "notes_on_the_results": {"notes": ["By their coarse meshes of k-points, the list's energies can be several meV off.", "The polarisation is averaged over about 0.1 eV, and is negative since it favours the minority spin.", "The magnetic order is undecided, since the lowest states are too close to rank with confidence. One of them has a net moment of 0.7 μB per formula unit, and the values are for another. DFT often gives a metal weak moments that the real one lacks, so this one's may not be real.", "This is the lowest state found from 22 collinear starts. The list's distances and energies, per Ni, are from rougher runs with fewer k-points, on the structure relaxed from parallel spins. The list leaves out further states, from +0.4 up."]}}